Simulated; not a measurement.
{"what": "The passage of one CO₂ molecule from the gas through monolayer h-BN with a 16-atom hole (four rings, fused as in pyrene) whose 10 rim atoms each carry one H.", "series": ["Gases through monolayer h-BN with a 16-atom hole (four rings, fused as in pyrene) whose 10 rim atoms each carry one H (the gas changes)", "CO₂ through openings in monolayer h-BN (the opening changes)", "CO₂ through sheets with a 16-atom hole (four rings, fused as in pyrene) whose 10 rim atoms each carry one H (the sheet changes)"], "method": "Plane-wave PAW DFT in VASP 6.6.1, with Gaussian smearing of 0.01 eV, and a correction of the energy for the cell's dipole. Structures, and every value that names no other method, are from r²SCAN+rVV10 on Γ alone, at its own lattice constant. Structures, paths and vibrations are on quicker settings (450 eV, coarser grids and softer datasets), and the values under energies are single points at 500 eV. At each minimum and top the next lower total moment was tried too. So was the next higher, if the free guest and the empty sheet have that much, if moments were opposed, or if the gap for turning a spin was under 1.2 eV. Where a low-lying state had two or more unpaired electrons on separate atoms, one start with those opposed was tried as well. The values of HSE06+D3(BJ), rev-vdW-DF2, RPBE+D3(0) are single points at those structures, from r²SCAN+rVV10's lowest spin state and any of another total within 0.4 eV, and not their own minima or saddles. D3 is added by the library dftd3, with no three-body term. The periodic cell is neutral, with one guest, and the sheet free-standing, with no substrate or field. Spin is collinear, with no spin–orbit coupling. Energies are static, with no zero-point or thermal terms, except where they say so.", "search": "The learned potential PET-MAD-S 1.6 proposed the structures. It relaxed the gas from 36 random places and turns within the sheet, each at a fixed height and within 4.2 Å of the defect's middle, and from ten above it. From 2 of the lowest of those in which the gas and the sheet stayed whole, it pulled the gas out to both sides, which gave 2 whole ways through. r²SCAN+rVV10 followed the lowest from end to end, by our own optimiser: each image was relaxed across the path, with a spring to its proposed place, and the saddles of any highest humps were then converged with no spring. A saddle's order was tested only in the gas's own vibrations. Minima were relaxed in r²SCAN+rVV10 with every atom free and the cell fixed. No way was tried on which the gas comes out in pieces or changes atoms with the sheet, and reactions weren't searched for, so a lower route or minimum may exist.", "lab_check": "This kind missed four of its five marks against measurements, in r²SCAN+rVV10, one of them only for want of two rates. The barriers out of bilayer silica's cage for Ar, Kr and Xe are 1% under, 11% over and 22% over those that we infer from release temperatures on Ru (Zhong et al., Adv. Funct. Mater. 29, 1806583), so their rise from Ar to Xe is 57% too steep. Ten wells on graphene are 19% deeper in all than values scaled from graphite's, and neon's twice as deep. Three wells' heights are within 4%. Of twelve measured limits on rates through perfect sheets, ten are met, and for two we have no rate. We found no measured barrier for a known vacancy, boundary or hole, so those are unchecked.", "known_errors": "The search can miss a lower path or minimum. Eight random cases were searched again, harder and from another seed: seven gave the same within 2 meV, and one a top 16% higher. In cells 1.8 times as large, three cases on graphene and h-BN had tops and wells within 7%. The other functionals are at the main one's lattice constant, so part of their spread is strain. In graphene and h-BN, RPBE gains about 0.8 eV for each Å by which the sheet's bonds lengthen in all, which can be most of a low barrier, and rev-vdW-DF2 a third of that. On the chalcogenides that turns the relaxations' noise into up to 0.01 eV, or all of helium's well. ", "definitions": "Energies count from the free, relaxed gas and the empty sheet, unless they say otherwise. The path runs from above the sheet to below it. A height is that of the gas's centre of mass over the sheet's middle plane, as that lies about the opening. A well is a minimum in which the gas is whole, and none of its atoms lies within 1.2 times their covalent radii's sum of one of the sheet's. A minimum that fails that test counts as bonded, but for a noble gas's. The energy that is simply called the well's is that of the lowest before the path's first hump, or where the faces are alike or, as here, a flat sheet buckles by under 0.3 Å, of any deeper one after its last, whose mirror image would come first. One within the opening is any between the first and last humps, and can lie outside the sheet. The contacts are the shortest, and the tightest for the atoms' covalent radii, and needn't be whole shells. An element's widening is the mean move, away from the gas and within the sheet's plane, of its atom that is nearest to the gas and any up to 0.3 Å further. A tilt is the angle of the molecule's axis from the upward normal.", "empty_sheet": {"cell": "B56N56H10", "lattice_constant_A": 2.498, "faces_are_alike": false, "widest_straight_channel_radius_to_the_nuclei_A": 2.97, "buckling_A": 0.24, "cell_moment_muB": 0, "gap_between_the_cells_levels_at_Γ_eV": {"r²SCAN+rVV10": 5.06, "HSE06+D3(BJ)": 5.79}, "about": "This is the lowest form that was found from starts near the plain cut. One whose atoms have hopped to other sites could be lower.", "largest_move_as_the_opening_relaxed_A": 0.46}, "free_gas": {"bonds_A": ["C–O 1.168", "C–O 1.168"], "moment_muB": 0}, "outcome": "In r²SCAN+rVV10 the top lies under the free gas, so it's a barrier only to a molecule that has settled in a well.", "energies": {"top_over_the_free_gas_eV": {"r²SCAN+rVV10": -0.167, "HSE06+D3(BJ)": -0.132, "rev-vdW-DF2": -0.151, "RPBE+D3(0)": -0.214}, "well_over_the_free_gas_eV": {"r²SCAN+rVV10": -0.235, "HSE06+D3(BJ)": -0.215, "rev-vdW-DF2": -0.218, "RPBE+D3(0)": -0.26}, "top_over_the_well_eV": {"r²SCAN+rVV10": 0.067, "HSE06+D3(BJ)": 0.083, "rev-vdW-DF2": 0.066, "RPBE+D3(0)": 0.046}}, "agreement": {"top_over_the_free_gas": "The 4 functionals span 0.082 eV (49% of r²SCAN+rVV10's value), and agree on the sign.", "well_over_the_free_gas": "The 4 functionals span 0.045 eV (19% of r²SCAN+rVV10's value), and agree on the sign.", "note": "At the top the sheet's bonds are 0.08 Å longer in all than when it is empty. By a fit across our cases, that alone lowers RPBE+D3(0)'s value by about 0.1 eV, as the sheet isn't at its own lattice constant, so the spread here isn't that of the fully relaxed methods."}, "with_tighter_settings": {"about": "r²SCAN+rVV10's energies over the free guest and the empty sheet, in eV, repeated at 600 eV with a finer grid and most metals' harder datasets.", "well_before_the_top": {"usual": -0.235, "tighter": -0.234}, "top_of_the_path": {"usual": -0.167, "tighter": -0.167}}, "the_gas's_vibrations_per_cm": {"about": "Harmonic, with the sheet held still, and negative where imaginary. Those under about 100 are within the noise.", "free": [648, 653, 1353, 2419], "at_the_top": [-26, 22, 29, 40, 639, 649, 1355, 2414], "along_the_path": -52}, "what_zero_point_energy_would_add_to_the_top_eV": 0.011, "well_before_the_top": {"height_A": 1.05, "from_the_axis_A": 0.13, "tilt_degrees": 46, "own_bonds_A": ["C–O 1.165", "C–O 1.172"], "closest_contacts_A": ["C to H 2.97", "C to H 2.97", "O to H 2.93", "O to H 2.95", "O to H 2.97", "O to H 2.98"], "bader_charge_e": -0.01, "largest_move_of_a_sheet_atom_A": 0.19, "cell_moment_muB": 0, "gap_between_the_cells_levels_at_Γ_eV": {"r²SCAN+rVV10": 5.02, "HSE06+D3(BJ)": 5.72}}, "top_of_the_path": {"height_A": -1.02, "from_the_axis_A": 0.67, "tilt_degrees": 36, "own_bonds_A": ["C–O 1.170", "C–O 1.166"], "closest_contacts_A": ["O to H 2.40", "O to H 2.47", "O to H 2.78"], "bader_charge_e": -0.01, "widening_A": {"H": 0.0}, "largest_move_of_a_sheet_atom_A": 0.49, "cell_moment_muB": 0, "gap_between_the_cells_levels_at_Γ_eV": {"r²SCAN+rVV10": 5.02, "HSE06+D3(BJ)": 5.63}, "energy_of_deforming_the_sheet_alone_eV": 0.01}, "path": {"about": "In r²SCAN+rVV10 on the quicker settings, with the smearing's entropy. Here energies count from the first image, in which the gas is already near the sheet, at about -0.07 eV from the free gas. The images include the saddles that were climbed. The others are only roughly relaxed, on springs, and can lie a few per cent over those. Of two humps that mirror each other only one was climbed.", "images_height_A": [3.79, 3.27, 2.75, 2.23, 1.74, 1.25, 0.92, 0.52, 0.01, -0.51, -1.02, -1.26, -1.68, -1.94, -2.32, -2.85, -3.37, -3.89], "images_eV": [0.0, -0.03, -0.07, -0.11, -0.13, -0.13, -0.11, -0.11, -0.12, -0.11, -0.1, -0.13, -0.13, -0.12, -0.11, -0.08, -0.05, -0.01], "images_tilt_degrees": [18, 17, 18, 15, 16, 18, 23, 29, 29, 30, 36, 20, 14, 10, 16, 13, 12, 12], "saddles": [{"height_A": -1.02, "eV": -0.1}]}, "structures": {"about": "Cartesian positions in Å, from r²SCAN+rVV10, of the guest and then of 30 of the sheet's atoms about its way.", "cell": [[19.986, 0.0, 0.0], [-9.993, 17.309, 0.0], [0.0, 0.0, 14.0]], "empty": ["B -3.12 4.69 -0.12", "N -1.87 4.02 -0.13", "B 1.87 -3.99 0.07", "B -0.62 4.70 -0.08", "N 0.62 4.01 -0.06", "N 4.42 -2.55 0.09", "B 4.39 0.38 0.07", "B 3.15 2.53 0.04", "N 4.39 1.81 0.06", "B 1.87 4.68 -0.01", "N 3.13 3.95 0.02", "B -5.62 0.36 -0.08", "N -4.41 -0.39 -0.07", "B -3.12 -3.96 0.03", "N -1.86 -4.69 0.05", "B -4.38 -1.81 -0.02", "N -3.16 -2.55 0.01", "B -4.40 2.54 -0.15", "B -0.61 -3.99 0.06", "N 0.63 -4.70 0.06", "H -0.56 -2.80 0.08", "H -2.29 -2.05 0.00", "H -3.54 0.11 -0.08", "H -3.37 1.94 -0.19", "H -1.87 3.01 -0.14", "H 0.63 3.00 -0.07", "H 2.14 1.89 0.06", "H 3.33 -0.18 0.09", "H 3.55 -2.05 0.09", "H 1.82 -2.79 0.09"], "well_before_the_top": ["C 0.12 -0.04 1.00", "O 0.87 -0.43 1.82", "O -0.63 0.35 0.19", "B -3.12 4.69 -0.20", "N -1.87 4.02 -0.26", "B 1.87 -3.99 0.14", "B -0.62 4.70 -0.20", "N 0.62 4.01 -0.21", "N 4.42 -2.55 0.18", "B 4.39 0.37 0.07", "B 3.15 2.52 -0.01", "N 4.39 1.81 0.04", "B 1.87 4.68 -0.11", "N 3.13 3.95 -0.05", "B -5.62 0.36 -0.13", "N -4.41 -0.39 -0.16", "B -3.12 -3.96 0.00", "N -1.86 -4.69 0.05", "B -4.38 -1.81 -0.10", "N -3.16 -2.54 -0.08", "B -4.40 2.54 -0.22", "B -0.61 -3.99 0.09", "N 0.63 -4.70 0.12", "H -0.56 -2.79 0.11", "H -2.29 -2.04 -0.12", "H -3.54 0.11 -0.20", "H -3.37 1.94 -0.29", "H -1.87 3.01 -0.30", "H 0.62 3.01 -0.26", "H 2.14 1.88 -0.02", "H 3.33 -0.18 0.06", "H 3.55 -2.05 0.21", "H 1.82 -2.79 0.15"], "top_of_the_path": ["C -0.60 0.28 -1.01", "O -0.54 0.97 -0.07", "O -0.67 -0.40 -1.95", "B -3.12 4.69 0.16", "N -1.87 4.02 0.29", "B 1.87 -3.99 -0.15", "B -0.62 4.70 0.30", "N 0.62 4.02 0.37", "N 4.42 -2.55 0.00", "B 4.39 0.38 0.17", "B 3.15 2.53 0.27", "N 4.39 1.81 0.21", "B 1.87 4.69 0.29", "N 3.13 3.96 0.27", "B -5.62 0.36 -0.20", "N -4.42 -0.39 -0.31", "B -3.12 -3.97 -0.27", "N -1.86 -4.69 -0.23", "B -4.39 -1.81 -0.31", "N -3.17 -2.55 -0.36", "B -4.40 2.54 -0.05", "B -0.62 -3.99 -0.22", "N 0.63 -4.71 -0.17", "H -0.57 -2.80 -0.25", "H -2.29 -2.06 -0.43", "H -3.55 0.12 -0.33", "H -3.36 1.95 -0.09", "H -1.86 3.01 0.34", "H 0.62 3.01 0.42", "H 2.14 1.89 0.31", "H 3.33 -0.18 0.20", "H 3.55 -2.05 0.01", "H 1.82 -2.79 -0.18"]}, "run_times": ["r²SCAN+rVV10 relaxations of the perfect sheet's unit in VASP, at eight lattice constants (2 atoms): 412 s on 8 vCPUs (AMD EPYC).", "starting structures, relaxed by the learned potential PET-MAD-S 1.6, 2 runs (122 atoms): 122 to 554 s each on 4 vCPUs (AMD EPYC).", "r²SCAN+rVV10 relaxation in VASP, with any trials of other spin states, 7 runs (122 to 125 atoms): 945 to 11,182 s each on 16 vCPUs (AMD EPYC, Intel Xeon).", "r²SCAN+rVV10 relaxation in VASP, with any trials of other spin states (3 atoms): 222 s on 8 vCPUs (AMD EPYC).", "a search for resting places and paths, by the learned potential PET-MAD-S 1.6 (125 atoms): 757 s on 8 vCPUs (Intel Xeon).", "r²SCAN+rVV10 relaxation of one image across its path, in VASP, 18 runs (125 atoms): 493 to 1,004 s each on 16 vCPUs (AMD EPYC, Intel Xeon).", "r²SCAN+rVV10 search for a saddle in VASP, with the guest's vibrations and any trials of other spin states there (125 atoms): 8,608 s on 16 vCPUs (AMD EPYC).", "r²SCAN+rVV10 search for a saddle in VASP, which didn't settle (125 atoms): 11,309 s on 16 vCPUs (AMD EPYC).", "single points in VASP, with any trials of other spin states, by r²SCAN+rVV10, rev-vdW-DF2, RPBE+D3(0), 3 runs (122 to 125 atoms): 1,272 to 2,358 s each on 16 vCPUs (AMD EPYC, Intel Xeon).", "single points in VASP, with any trials of other spin states, by r²SCAN+rVV10, HSE06+D3(BJ), 3 runs (122 to 125 atoms): 1,098 to 1,648 s each on 32 vCPUs (AMD EPYC, Intel Xeon).", "single points in VASP, with any trials of other spin states, by r²SCAN+rVV10, 4 runs (3 to 125 atoms): 301 to 676 s each on 32 vCPUs (AMD EPYC, Intel Xeon).", "single points in VASP, with any trials of other spin states, by r²SCAN+rVV10 (122 atoms): 513 s on 16 vCPUs (AMD EPYC).", "the guest's vibrations by finite differences, in r²SCAN+rVV10, in VASP (3 atoms): 1,018 s on 8 vCPUs (AMD EPYC).", "single points in VASP, with any trials of other spin states, by r²SCAN+rVV10, rev-vdW-DF2, RPBE+D3(0) (3 atoms): 487 s on 8 vCPUs (AMD EPYC).", "single points in VASP, with any trials of other spin states, by r²SCAN+rVV10, HSE06+D3(BJ) (3 atoms): 297 s on 8 vCPUs (AMD EPYC).", "single points in VASP, with any trials of other spin states, by r²SCAN+rVV10 (3 atoms): 65 s on 8 vCPUs (Intel Xeon)."]}